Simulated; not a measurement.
{"formula": "ScPSe2S2", "space_group": "P-1", "property": "electronic permittivity and Born charges", "method": {"name": "HSE06 perturbation theory, with the ions held, on the structure from r²SCAN+rVV10", "program": "dft", "known_error": "In our tests of HSE06 on 19 crystals without moments, the electronic permittivity was typically 2% from the measured one, and at worst 35% too low."}, "notes": ["The indices and the reflectance, at normal incidence, hold well below the gap and above the vibrations, and the polarisability is by Clausius and Mossotti's relation. A single permittivity is a mean over directions, and the single index and the reflectance follow from the mean electronic permittivity. The principal indices are listed lowest first, and the birefringence is their spread.", "Tensors have x along a and y in the plane of a and b, and a Born tensor is that of the atom at its site's listed position, with a row for each direction of the field. An element's sites are numbered in the structure's order.", "The structure's stability wasn't tested in HSE06.", "The remaining notes are on the crystal's structure and ground state.", "The gap in r²SCAN+rVV10 is typically 20 to 30% too narrow, by our tests."], "values": {"electronic_permittivity": 5.68, "refractive_index": 2.38, "principal_refractive_indices": [2.162, 2.371, 2.599], "birefringence": 0.438, "reflectance_below_the_gap": 0.167, "electronic_polarisability_Å3_per_formula_unit": 20.9, "electronic_permittivity_tensor": [[6.73, 0.05, -0.24], [0.05, 5.59, 0.15], [-0.24, 0.15, 4.73]], "born_charges_e": [{"site": "Sc", "mean": 3.12, "tensor": [[4.22, 0.24, -0.07], [-0.11, 3.22, 0.12], [0.22, 0.42, 1.93]]}, {"site": "P", "mean": 2.34, "tensor": [[3.58, 0.05, -0.12], [0.5, 2.12, 0.31], [-0.44, 0.19, 1.31]]}, {"site": "Se1", "mean": -1.29, "tensor": [[-1.59, -0.19, 0.06], [-0.06, -1.49, -0.2], [-0.03, -0.07, -0.8]]}, {"site": "Se2", "mean": -1.17, "tensor": [[-2.1, -0.01, -0.12], [0, -0.53, -0.34], [0, -0.29, -0.9]]}, {"site": "S1", "mean": -1.64, "tensor": [[-2.17, -0.29, 0.37], [-0.52, -2.14, 0.46], [0.27, 0.13, -0.59]]}, {"site": "S2", "mean": -1.36, "tensor": [[-1.95, 0.19, -0.11], [0.19, -1.18, -0.35], [-0.03, -0.39, -0.95]]}]}, "structure": {"cell": {"a": 6.437, "b": 6.606, "c": 6.938, "alpha": 84.02, "beta": 88.75, "gamma": 78.58}, "sites": [["Sc", "2i", 0.2077, 0.1918, 0.0655], ["P", "2i", 0.3136, 0.7714, 0.8152], ["Se", "2i", 0.0689, 0.0559, 0.7385], ["Se", "2i", 0.4102, 0.2715, 0.3719], ["S", "2i", 0.1261, 0.5531, 0.8098], ["S", "2i", 0.4148, 0.7874, 0.0916]], "relaxed_in": "r²SCAN+rVV10", "starting_structure": "a calculated one from the Open Quantum Materials Database"}, "ground_state": {"method": "r²SCAN+rVV10", "program": "dft", "energy_above_hull_meV_per_atom": 5, "magnetic_order": "none"}, "notes_on_the_results": {"notes": ["Light that passes straight through the layers has indices of 2.364 and 2.592, which differ by 0.228."]}, "run_times": {"this_property": ["HSE06 single point (12 atoms, 3×3×3 k-mesh): 29 s on 16 vCPUs (Intel Xeon).", "HSE06 DFPT permittivity and Born charges with their ground state (12 atoms, 3×3×3 k-mesh, further k-points of its own for the field's response): 3.5 min on 32 vCPUs (Intel Xeon).", "Together these used 2.0 vCPU-hours."]}}